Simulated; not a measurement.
{"material": "amorphous ZrO₂", "defect": "B in place of Zr", "method": "These results are calculated by density functional theory, in the hybrid HSE06 unless a key names another functional. The film is modelled by 6 periodic cells, with no surface, which were chosen from 12 for a low energy and a wide gap. First the learned potential PET-MAD-S 1.6 quenched them from the melt at about 70 K/ps, with springs to keep hot anions from pairing. r²SCAN then aged each by keeping whichever of over 100 local disturbances lowered it, and r²SCAN+rVV10 relaxed it to zero stress. Plain r²SCAN then relaxed its atoms once more. Each site is a random Zr atom of a cell. The film only relaxes about the defect, and isn't melted or annealed with it, so an impurity that was there during growth may be bonded otherwise. Our plane-wave PAW DFT code relaxed each charge at fixed volume and spin, first in r²SCAN (500 eV) from distorted starts and from the neighbouring charges' structures, and then in HSE06 (450 eV) from the best of those, at Γ. Spin–orbit coupling and zero-point motion are left out. Charged cells have Kumagai and Oba's correction, and vertical levels that of Gake et al., both in our own code, with the film's dielectric constants from perturbation theory in r²SCAN, at Γ in one to three of its cells.", "known_error": "In our tests, mostly on vacancies, H and main-group guests in oxides and nitrides, a site's thermodynamic level in HSE06 moved by 0.05 eV in VASP at the same structures (root mean square), by 0.2 in a cell four times as large, and by 0.2 with 60% more starts, which moved a mean of six sites by 0.1. Most hardly moved, and a few by 1 eV or more. Those starts moved HSE06's vertical levels by 0.4 eV, and formation energies in both HSE06 and r²SCAN by 0.2, apart from two sites in Si₃N₄. Where we compared them, HSE06's gaps of such cells lay from about 1.5 eV under measured ones (SiO₂ and AlN) to about 1 over (Nb₂O₅), so whether a level near an edge is in a real film's gap isn't settled.", "check_against_measurements": "In HSE06, eleven vertical levels in amorphous oxides were 0.9 eV from measured absorption, photoemission and detrapping energies (root mean square), which misses our bar of 0.6, though an absorption also has the attraction that these leave out. The error in a change was 1.2 eV, against 2.1 for predicting none. HSE06's thermodynamic levels in two silicate glasses failed against redox potentials in melts: under 80% of pairs were in order, and changes were worse than predicting none. A melt compensates each charge and these cells don't, and the errors follow the defect's charge, by about 1 eV for each unit.", "definitions": "A level is the Fermi level at which two relaxed charges are equal in energy, whatever barrier lies between them. A vertical level keeps the atoms of its first charge, and has no attraction between electron and hole. Each method's edges are its own highest filled and lowest empty levels of the same cell with nothing added. They can be tail states, and they and the film's own traps can lie on the miscoordinated atoms that a fast quench leaves. U is the level at which a charge gains an electron less that at which it loses one. It is given only at sites where every carrier is on or beside the defect, and the spin on the B changes in both steps with no bond between anions made or broken, so its mean needn't be the difference of the mean levels. A carrier counts as spread if under about half of it lies in a sphere of 15 atoms' volume. So small a cell can't hold a shallow, hydrogen-like state. A state with no unpaired electron is spin-restricted. Each method has its own state of each charge, which is the lowest that it found, except that one with a spread carrier has to be 0.7 eV lower to count, and one with a carrier trapped elsewhere 0.5 eV. Charges that weren't tried can be lower, as the film itself can trap further carriers. A bond is any contact within 0.45 Å of the covalent radii's sum that no third atom bridges at over 80°. Formation energies have the Fermi level at the method's own valence edge, and exchange atoms with α-rhombohedral B and ω-Zr. They leave out what the glass itself gained, where undoing the defect shows a gain. If the B held all the change, its formal valence would be the charge plus 4.", "charges_tried": ["0", "−1"], "sites": 6, "levels": [{"charges": "0/−1", "above_valence_edge_in_hse06_ev": {"mean": 1.16, "standard_deviation": 0.1, "sites": 6}, "below_conduction_edge_in_hse06_ev": {"mean": 4.05, "standard_deviation": 0.06, "sites": 6}, "above_valence_edge_by_site_in_hse06_ev": [1.2, 1.27, 1.2, 0.98, 1.19, 1.14], "above_valence_edge_where_all_carriers_are_on_or_beside_the_defect_in_hse06_ev": {"mean": 0.98, "sites": 1}, "above_valence_edge_in_r2scan_ev": {"mean": 0.48, "standard_deviation": 0.08, "sites": 6}, "notes_on_hse06": ["At 5 of the 6 sites a carrier lies mainly on the film's atoms beyond the defect's first neighbours at charge 0, in a trap that the film has anyway or that the defect made.", "At 1 of the 6 sites the spin changes on the atoms beside the B, and hardly on the B itself."]}], "vertical_levels": [{"from_charge": "0", "to_charge": "−1", "above_valence_edge_in_hse06_ev": {"mean": 2.61, "sites": 1}, "below_conduction_edge_in_hse06_ev": {"mean": 2.36, "sites": 1}, "above_valence_edge_by_site_in_hse06_ev": [null, null, null, 2.61, null, null], "notes_on_hse06": ["At 5 of the 6 sites there is no value, as a carrier lay away from the defect, the orbital nearest the gap wasn't the defect's, the changed state wasn't found on it, or a calculation failed. The mean leaves such sites out."]}], "states_in_hse06": [{"charge": "0", "sites_by_where_its_carriers_lie": {"some trapped elsewhere in the film": 5, "on or beside the defect": 1}, "sites_where_it_is_the_lowest_of_the_charges_tried_somewhere_in_the_gap": 6, "sites_by_unpaired_electrons": {"1": 6}, "sites_by_element_with_most_spin": {"O": 6}, "the_guests_spin_and_bonds_are_of": "the 1 of these sites with no carrier elsewhere", "spin_on_the_added_B_where_the_state_has_unpaired_electrons": {"mean": -0.01, "sites": 1}, "bonds_of_the_added_B": {"O": {"mean_number": 4.0, "mean_length_angstrom": 1.47}}, "formation_energy_in_r2scan_ev": {"mean": 6.15, "standard_deviation": 0.75, "sites": 6}}, {"charge": "−1", "sites_where_it_is_the_lowest_of_the_charges_tried_somewhere_in_the_gap": 6, "sites_by_unpaired_electrons": {"0": 6}, "bonds_of_the_added_B": {"O": {"mean_number": 3.2, "mean_length_angstrom": 1.4}}, "formation_energy_in_r2scan_ev": {"mean": 6.63, "standard_deviation": 0.72, "sites": 6}}], "film": {"cells": 6, "atoms_in_a_cell": {"O": 72, "Zr": 36}, "atoms_of_all_its_cells_by_number_of_bonds_in_r2scan": {"O": {"2": 12, "3": 262, "4": 156, "5": 2}, "Zr": {"5": 6, "6": 79, "7": 109, "8": 21, "9": 1}}, "density_in_r2scan_rvv10_g_per_cm3": 5.51, "static_dielectric_constant_in_r2scan": 21.55, "electronic_dielectric_constant_in_r2scan": 4.72, "gap_in_hse06_ev": 5.21, "gap_in_r2scan_ev": 4.05, "cells_found_to_trap_one_hole_stably_with_nothing_added_in_hse06": "6 of 6", "level_of_that_hole_above_valence_edge_in_hse06_ev": {"mean": 0.97, "standard_deviation": 0.06, "sites": 6}, "cells_found_to_trap_one_electron_stably_with_nothing_added_in_hse06": "6 of 6", "level_of_that_electron_above_valence_edge_in_hse06_ev": {"mean": 4.61, "standard_deviation": 0.12, "sites": 6}}, "run_times": ["a batch of r²SCAN relaxations in our DFT code, 62 runs (108 atoms): 10 to 635 s each on 16 vCPUs (AMD EPYC).", "a batch of HSE06 relaxations in our DFT code, 27 runs (108 atoms): 42 to 1,232 s each on 16 vCPUs (AMD EPYC).", "a batch of HSE06 single points in our DFT code (108 atoms): 40 s on 16 vCPUs (AMD EPYC)."]}